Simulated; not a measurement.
{"formula": "BaAgSF", "space_group": "P4/nmm", "property": "point defect", "of": {"defect": "Sr on Ag's site"}, "method": {"name": "r²SCAN supercell at one k-point, searched from several starting structures in PBEsol, relaxed in VASP, given its energies by single points in our DFT code, corrected for its size, and set against HSE06's band edges", "program": "VASP 6.6.1 for the supercells' structures, with our DFT code for their energies, our DFT code for the band edges and the permittivity, and pydefect 0.10.1 for the correction", "known_error": "Twenty donors' levels were 0.15 eV from measured ones on average, but the seven deeper than 0.1 eV were 0.4 off and the worst 1.4; formation energies were 0.5 eV off for Schottky and Frenkel pairs, nearly all in halides, and a like calculation of neutral oxygen vacancies was 0.8 eV off. All those tests but the oxygen vacancies' had VASP's energies for the supercells, and not our DFT code's. The cells weren't relaxed again in our DFT code, which would usually change the energies only slightly."}, "notes": ["Charges from +1 to −3 were calculated, in a supercell of 48 atoms whose images lie 9.5 Å apart. There, at one mean-value k-point, away from Γ, VASP relaxed 18 defect structures with PBEsol, and then, with r²SCAN, the best at each charge that the defect held. A relaxation stops, often at its first step in the second functional, once it is predicted to gain under 4 meV more in the first or 8 meV in the second, and that gain is counted. One that runs out of steps may have up to 50 meV left. The size correction (after Kumagai and Oba) uses a static permittivity of 12.3 to 17.7 by axis.", "F₂ is taken as no richer than at 1000 K and 1 bar, and all else is at 0 K.", "The remaining notes are on the crystal's structure and ground state.", "r²SCAN puts Cu's and Ag's filled d levels too high, so such a compound's gap is typically 0.6 to 1.1 eV too narrow, and can close."], "caution": "Some of these results are doubtful; see the notes after them.", "structure": {"origin_choice": 2, "cell": {"a": 4.245, "c": 9.37}, "sites": [["Ag", "2a", 0.75, 0.25, 0], ["Ba", "2c", 0.25, 0.25, 0.3339], ["S", "2c", 0.25, 0.25, 0.8239], ["F", "2b", 0.75, 0.25, 0.5]], "relaxed_in": "r²SCAN", "starting_structure": "a calculated one from the Materials Project"}, "values": {"host_band_gap_eV": 2.52, "stable_charges": [1, 0], "further_charges_may_be_stable": true, "transition_levels": [{"charges": "+1/0", "above_valence_band_eV": null, "below_conduction_band_eV": null}], "formation_energy_with_fermi_level_at_valence_band_top_eV": {"+1": 0.69, "0": null, "-1": 5.64}, "formation_energy_with_fermi_level_in_mid_gap_eV": 1.96, "growth_for_these_energies": {"favours_the_defect": "most", "chemical_potentials_from_elements_at_0_K_eV": {"Sr": -4.24, "Ag": 0.0}, "in_equilibrium_with": ["elemental Ag", "solid BaS from the Materials Project", "solid SrF₂ from the Materials Project"]}, "unpaired_electrons": {"+1": 0, "0": 1}}, "ground_state": {"method": "r²SCAN", "program": "our DFT code", "energy_above_hull_meV_per_atom": 0, "magnetic_order": "none"}, "notes_on_the_results": {"notes": ["Aligned by the mean electrostatic potential, HSE06's valence-band top lies 0.47 eV below r²SCAN's, and its conduction-band bottom 0.18 eV above r²SCAN's, whose gap is 1.87 eV with the supercell's settings. Unless it is said below, a deep level stays put while those edges move, so its depth changes by that edge's shift.", "The formation energies and levels are from single points in our DFT code with r²SCAN, at the same k-point, on the structures that VASP relaxed: the perfect cell's and the defect's at charges of +1, 0, −1, −2 and −3, and also as the trapped electron distorts it. The elements' energies are our DFT code's too, as the chemical potentials are. The structures, the spins, the orbitals that decide which states count and the relaxation that follows a capture are VASP's. So are r²SCAN's own gap and band edges above.", "It isn't known whether the defect can turn negative.", "At a charge of +1, it has 4 S at 2.79 Å and 4 Ag at 3.18 to 3.37 Å, where Ag had 4 S at 2.69 Å and 4 Ag at 3.00 Å. At a charge of 0 the defect has the localised electron. 27% of its orbital is on one Ag, with 32% in all on three S and 12% on another Ag nearby. The first Ag's 3 bonds to S, of 2.52 to 2.68 Å, lengthen by between 0.09 and 0.55 Å. The Ag moves 0.25 Å relative to those neighbours.", "At a charge of −1 it or the atoms near it can rearrange, but the best such structure that was found misses being stable by 0.20 eV where it comes nearest: it has 4 S at 2.78 to 2.93 Å and 4 Ag at 3.08 to 3.37 Å, where Ag had 4 S at 2.69 Å and 4 Ag at 3.00 Å, and lies 0.5 Å off the site, and one S atom has moved 0.9 Å off its site.", "The following capture's numbers are only for information, and aren't settled, since the energy of one of its two charges isn't. At a charge of 0 the defect can capture a hole from the valence-band top, which frees 2.23 eV. The atoms then move, by 5.6 amu^½ Å in mass-weighted distance, and give 0.77 eV to phonons, so the emission peaks at 1.45 eV. Of that relaxation, 0.24 eV is the correction for the cell's size, mostly for the ions' polarisation beyond it. The motion and its forces are only those within the cell. By the forces that set off that motion, the phonons' mean energy is 23 meV, and so the Huang–Rhys factor is 34. That makes the band 0.32 eV wide at half its height in the cold, and 0.49 eV at 300 K. The two states' parabolas cross 0.68 eV up, which is the classical barrier to capture without light. Any error in HSE06's gap passes into these energies.", "At a charge of 0 the electron is loosely trapped. In our tests such ones came out up to 1.1 eV deeper than in HSE06, so that charge's energy and levels aren't settled.", "These numbers aren't settled, and are only for information. With the Fermi level at the valence-band top, the formation energy came out at 2.92 eV at a charge of 0. A localised carrier's energy is from an orbital of the distorted cell without it, and moves with its band edge from r²SCAN to HSE06. Counted from the valence-band top, the runs put the level (+1/0) at 2.23 eV.", "With the Fermi level at the valence-band top, the formation energy is 11.72 eV at a charge of −3. By these runs that charge is never stable, and in a larger cell the defect may not keep it.", "Only the nearest neighbours are listed, so longer bonds may be left out. HSE06 often makes so wide a gap too narrow, by a few tenths of an eV or, in the widest, by over 2 eV, so levels may lie further from one edge or both than is given, and one just inside the true gap may be missed. The edges' error also passes into the formation energies of charged states, and of those with a shallow or localised carrier."]}, "run_times": {"this_property": ["Our DFT code, r²SCAN single point (8 atoms, 64 k-points): 4 s on 4 vCPUs (Intel Xeon 6975P-C).", "Our DFT code, HSE06 single point (8 atoms, 64 k-points): 10 s on 16 vCPUs (AMD EPYC).", "Our DFT code, r²SCAN single point with band energies (8 atoms, 147 k-points, bands at 4 k-points): 12 s on 4 vCPUs (Intel Xeon Platinum 8259CL).", "Our DFT code, r²SCAN DFPT Γ-point phonons, permittivity and Born charges with their ground state (8 atoms, 100 k-points, further k-points of its own for the field's response): 27 s on 16 vCPUs (AMD EPYC).", "pydefect, finite-size charge corrections, 26 runs: 2 to 5 s each on 4 vCPUs (AMD EPYC), summing to 71 s.", "Our DFT code, r²SCAN single point, 7 runs (48 atoms, 1 k-point): from 13 s (charged cell) to 59 s on 4 vCPUs (Intel Xeon), summing to 3.1 min.", "Our DFT code, r²SCAN single point with band energies (8 atoms, 147 k-points, bands at 16 k-points): 12 s on 4 vCPUs (Intel Xeon).", "Its runs, timed or not, include those on the perfect crystal, and any on an element, but not those behind its hull of competing phases."]}}